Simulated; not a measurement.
{"formula": "YZrIn2", "space_group": "P4/mmm", "property": "optical response and colour of a metal", "method": {"name": "r²SCAN", "program": "dft", "known_error": "In our tests on 21 metals, its reflectance near 633 nm missed the measured one by 4 percentage points in the median, but by 19 to 28 in copper, TiN and AuAl₂, and in an earlier test by 38 in VN."}, "notes": ["The spectrum is that of independent particles, without local fields or spin–orbit coupling. The free electrons' damping isn't calculated, but taken as 0.1 eV. The transitions between bands are smeared by 0.1 eV, and their lifetimes, which would smooth peaks and dips, are left out.", "A reflectance is a flat surface's at normal incidence, and the colour is that of its mirror reflection in daylight. They and ε are means over polarisations. The film is free-standing and has that mean ε, and the sunlight is AM1.5G. The sphere is far smaller than the wavelength, and a value for a range is a mean over photon energy.", "These are the figures of the magnetic order that is given, and can change much with that order. The plasma energy and colour can be far off if the moments are false.", "The lowest plasmon is taken as the first energy at which ε₁ rises through zero with an ε₂ under 2, or under 5 if that zero is sharp. The strongest peak of energy loss can lie far higher. Over 8 eV ε₁ often grazes zero, so the plasmon can be many eV wide, and another zero could have counted. Its energy hasn't been tested against measurement.", "The remaining notes are on the crystal's structure and ground state.", "r²SCAN can give a metal moments that are too large, or that the real one lacks, and can choose the wrong order."], "caution": "The crystal's structure or ground state is in some doubt; see the notes after the results.", "values": {"unscreened_plasma_energy_of_free_electrons_eV": 4.31, "least_unscreened_plasma_energy_over_polarisations_eV": 3.46, "polarisation_of_plasmon_and_onset": "across c", "lowest_plasmon_eV": 13.38, "interband_onset_eV": null, "reflectance_percent": {"450 nm": 47, "550 nm": 48, "633 nm": 50, "650 nm": 50}, "permittivity_at_633_nm": {"ε1": 3.8, "ε2": 19}, "interband_ε2": {"0.5 eV": 33, "0.75 eV": 26, "1 eV": 17, "1.25 eV": 17, "1.5 eV": 15, "2 eV": 18, "3 eV": 15, "5 eV": 10}, "colour_CIELAB": {"L*": 75, "a*": 0, "b*": 1, "C*": 1}, "sunlight_absorbed_by_an_opaque_piece_percent": 48, "daylight_through_a_10_nm_film_percent": 25, "width_of_hyperbolic_range_eV": 0.0, "absorption_of_a_small_sphere_in_water_um2_per_um3": {"400 to 700 nm": 14, "700 to 1350 nm": 6.7}, "mean_interband_ε2_from_800_to_2500_nm": 21}, "structure": {"cell": {"a": 3.271, "c": 8.926}, "sites": [["Y", "1a", 0, 0, 0], ["Zr", "1b", 0, 0, 0.5], ["In", "2h", 0.5, 0.5, 0.2614]], "relaxed_in": "r²SCAN", "starting_structure": "a calculated one from the Alexandria database"}, "ground_state": {"method": "r²SCAN", "program": "dft", "energy_above_hull_meV_per_atom": 38, "magnetic_order": "antiferromagnetic", "kind_of_order_is_decided_in_this_method": false}, "notes_on_the_results": {"notes": ["The free electrons' plasma energy is 4.31 eV (4.7 across c and 3.5 along c). The plasmon is given for light polarised across c, where the crystal conducts best. That polarisation's ε₁ first rises through zero at 1.36 eV, but with an ε₂ of 16 that is too damped to count as a plasmon. The lowest zero that is sharp, or has little loss, is the plasmon at 13.38 eV.", "Up to 8 eV, the mean ε₂ of the transitions between bands has a local peak of 20 at 1.8 eV. For light polarised across c, the ε₂ of the transitions between bands is already over 1 at 0.3 eV, the lowest energy that is looked at, so no onset is given. A clear window, in which it stays under 1 just above the plasmon, is looked for only where the plasmon lies under 5 eV.", "Between 0.5 and 5 eV, a small sphere of it in water absorbs with its most prominent peak at 1.40 eV, where its cross-section for each volume is 8.1 μm² per μm³ and ε is 1.2 + 16i for the polarisation that absorbs most. By 5 eV that cross-section has risen further, to 50. The sphere's plasmon needs ε₁ near −3.5 and a small ε₂.", "From 3.17 eV to 4.62 eV, ε₁ is negative for one polarisation and positive for another, and that is the widest of several such stretches. But to count as hyperbolic it has to be larger in size than ε₂ in both, and no such range is 0.05 eV wide. Within that stretch it comes nearest at 4.46 eV, where ε is −1.9 + 12i across c and 1.5 + 10i along c.", "The remaining notes are on the crystal's structure and ground state.", "The magnetic order is undecided, since the lowest states are too close to rank with confidence."]}, "run_times": {"this_property": ["r²SCAN single point with independent-particle optics (8 atoms, 1,156 k-points, 578-point k-mesh for the optics, 125 bands, k·p interpolation between the k-points, spin-polarised): 89 s on 16 vCPUs (AMD EPYC)."]}}